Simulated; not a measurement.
{"property": "capture of carriers at a defect's level", "host": "monoclinic HfO₂", "formula": "HfO2", "space_group": "P2_1/c", "defect": "S on a site of O next to S on a site of O", "symbol": "S_O–S_O", "level": "(+3/+2)", "lies_on": "site 2 of O's 2 kinds (3 Hf at a mean 2.08 Å in the crystal) and site 2 of O's 2 kinds (3 Hf at a mean 2.08 Å in the crystal)", "method": "Every value is calculated by DFT, and not measured, in our plane-wave PAW DFT code. Each is under its method's name: the screened hybrid HSE06; DD-r²SCAN, which is r²SCAN with a share of 1/ε∞ = 0.22 of unscreened exact exchange; the middle-range hybrid HISS; or plain r²SCAN, whose gap is too narrow. The cell has 144 sites, on r²SCAN's lattice, with one mean-value k-point and smooth cutoffs centred on 510 eV (HSE06 and HISS) and 540 eV (DD-r²SCAN and r²SCAN). Each charge's start came from a search of many sites, shapes and spins in r²SCAN and HSE06, on an earlier build. HSE06 relaxed those starts. To find two states that a downhill path joins, one charge's structure is then given the other charge and relaxed. Each method relaxed both states at those spins, and followed each along the line through the minima, with closed shells kept unpolarised. Lower electronic states were searched for at both minima's structures, and not at the other points. The points take a looser SCF tolerance than the default, which moved a test's energy by under 0.2 meV. Where the carrier leaves its orbital on the defect, the difference of the two curves is extended as a straight line. Levels have Kumagai and Oba's correction (Phys. Rev. B 89, 195205), and count from that method's own band edges. The ions beyond the cell are added, as a second vibration that a point charge displaces, to the relaxation energies, Huang–Rhys factors, light, barriers and cross-sections. Cross-sections follow Alkauskas, Yan and Van de Walle (Phys. Rev. B 90, 075202), on each method's anharmonic curves. All take HSE06's electron–phonon coupling with the bands within 26 meV of the edge, uncorrected for the cell's charge, and a point charge's Sommerfeld factor at HSE06's harmonic mean mass. That analysis is by our own code. There is no spin–orbit coupling, dispersion term, vibrational entropy or narrowing of the gap by vibrations.", "lab_check": {"result": "This kind missed most of the marks that were set before it was compared with measurements. Only its levels passed. The figures are HSE06's, mostly for Si, Ge and GaN, and no gate oxide or silicon nitride was checked.", "levels": "Passed in HSE06 and DD-r²SCAN, and missed in the other two. 55 of 57 were found, and missed by 0.13 eV on average (10% of the gap), and by up to 0.67. DD-r²SCAN's missed by 0.13, HISS's by 0.18 and r²SCAN's by 0.28. Differences within a host missed by 0.14 eV, which is 90% of their mean size, though those over 0.2 eV had the right sign in 93% of pairs. The only three in oxides (Ga₂O₃ and ZnO) were all about 0.4 eV too shallow (34 to 71% of their depth). HSE06's gaps of GaN and AlN are 8% too narrow, and the other hybrids' 5 to 16% too wide. Oxides' gaps may be further off.", "relaxation_energies": "Missed. 20 were too large by 0.17 eV on average (53% of the measured mean), as an offset and not a factor, and the other hybrids' were larger still. In GaN about 0.07 eV of that comes from how the measured ones are defined. Changes within a host were good to 28%, and those over 0.1 eV had the right sign in 96% of pairs. Ten phonon energies were 37% too low, largely as they leave out the ions beyond the cell.", "light": "Missed. All 16 energies were too low, by 0.45 eV on average (17%; DD-r²SCAN's missed by 12% and HISS's by 11%) and by up to 1.3 in ZnO, though changes over 0.2 eV within a host all had the right sign. Ten widths in GaN were within 11% on average, but their order was unreliable.", "cross_sections": "Missed badly. 30 of 44 got a value. The 16 that release under three times their relaxation energy were off by a median factor of 10, and by up to 10⁵. The other 14 were off by a median factor of about 6,000, and by up to 10¹⁰ or more, nearly all too low, as were all 7 at attractive centres.", "barriers": "Missed. The cross-sections' own had a value for only 11, which missed by 0.02 eV on average, or as much as their size. Of the 16 classical barriers on the curves, 8 were under 0.1 eV, and the rest were 0.12 to 2.3 eV. So a high barrier or a small cross-section here doesn't show that the real capture is slow."}, "known_error": "A random sample, of 69 levels of 25 defects, was repeated in HSE06 in a cell about twice as large, at one k-point. In gaps over 2 eV the levels moved by 0.3% of the gap on average, the relaxation energies by 1.5% of their mean and the barriers by 5% of theirs. In narrower gaps those were 1.3%, 7% and 27%, the last mostly in a few cases. Cross-sections typically moved under twofold, but at worst by over 10⁵ (in Ge). By the later, fuller set of those repeats, about one in nine distances between the minima, and one in seven Huang–Rhys factors, moved by 10% or more. Searching 26 crossings in all coordinates changed their barriers by about 20% of their mean, and lowered 5 by over 0.1 eV. In a small cell, VASP's HSE06 repeated 172 sums of the two relaxation energies to 0.3% of their mean in the wider gaps, and to 0.5% in the narrower. In one more it ended in another electronic state, and was 55% higher. A barrier that rests on an extended curve is rough. Searching 61 defects again, with three times the random moves, found a lower state at 7 of their 183 stable charges (4%).", "definitions": "Q is the mass-weighted distance along the straight line from the higher charge's minimum (x = 0) to the lower's (x = 1). A charge's relaxation energy is its energy at the other's structure above its own minimum. Its phonon energy is from the cell's curvature along Q about that minimum, and its Huang–Rhys factor counts the phonons in its relaxation. A barrier on the curves is the least classical energy at which the two states meet, with the carrier at its band's edge. Tunnelling or a crossing off the line can make a real activation energy far lower, and a repulsive centre's field adds to it. Marcus's is (released − λ)²/4λ, for the mean relaxation energy λ, where the two are within twofold. A capture is inverted if it releases more than the final charge's relaxation energy. Light's energies are vertical ones, between the level and that band's edge. They're given where they lie in the gap and both charges keep the carrier on the defect, and don't show that it glows. A width is at half height, for a Gaussian. It takes one vibration along the line for all those in the cell, and so is narrower than they would give wherever soft and stiff ones both take part. A cross-section is for direct capture by many phonons alone, into one final structure, and is the coefficient over √(3kT/m), with the density-of-states mass. It leaves out capture through excited or hydrogen-like states, other vibrations, Auger capture and light, so a real one can be far larger. The carrier is taken to be in its band, though many oxides trap holes by themselves. A host's atom between the sites, with an empty site beside it, has sometimes just swung aside by about 1 Å, with its bonds whole. A small v is a vacancy.", "notes_with_values_in_HSE06_unless_they_name_another_method": ["In this host HSE06 traps a hole with no defect, about 0.11 eV from its band's edge. So a defect binds one only by as much as its level is deeper than that.", "Some of these results are doubtful; see the notes after them."], "band_gap_eV": {"HSE06": 5.72, "DD-r²SCAN": 6.58, "HISS": 6.58, "r²SCAN": 4.59}, "level_above_valence_band_eV": {"HSE06": 1.12, "DD-r²SCAN": 1.53, "HISS": 1.58, "r²SCAN": 0.46}, "distance_between_the_minima_u½Å": {"HSE06": 3.16, "DD-r²SCAN": 3.15, "HISS": 3.16, "r²SCAN": 2.91}, "longest_move_of_an_atom_Å": {"HSE06": 0.23, "DD-r²SCAN": 0.23, "HISS": 0.24, "r²SCAN": 0.2}, "part_of_each_relaxation_energy_from_ions_beyond_the_cell_eV": 0.28, "states": [{"charge": 3, "net_spin_μB": 1, "structure_in_HSE06": "One S lies between the sites, with 1 O at 1.69 Å and 3 Hf at 2.41 to 2.91 Å. One S lies between the sites, with 8 O at 2.41 to 3.00 Å and 4 Hf at 2.45 to 2.91 Å. A 3-fold site of O is empty, 1.45 Å from the S and 2.04 Å from the S. A 3-fold site of O is empty, 3.55 Å from the S and 1.14 Å from the S. The two empty sites are 2.83 Å apart. Those two atoms are 3.10 Å apart. Only an atom's twelve nearest neighbours are counted, and others may be as near as the last.", "relaxation_energy_eV": {"HSE06": 0.92, "DD-r²SCAN": 0.99, "HISS": 1.12, "r²SCAN": 0.74}, "phonon_energy_meV": {"HSE06": 26, "DD-r²SCAN": 27, "HISS": 28, "r²SCAN": 23}, "Huang_Rhys_factor": {"HSE06": 28.0, "DD-r²SCAN": 30.0, "HISS": 33.0, "r²SCAN": 23.0}}, {"charge": 2, "net_spin_μB": 0, "structure_in_HSE06": "One S lies between the sites, with 1 O at 1.68 Å and 4 Hf at 2.38 to 3.00 Å. One S lies between the sites, with 4 Hf at 2.39 to 2.98 Å, 7 O at 2.76 to 3.07 Å and 1 S at 2.99 Å. A 3-fold site of O is empty, 1.35 Å from the S and 2.04 Å from the S. A 3-fold site of O is empty, 3.56 Å from the S and 1.00 Å from the S. The two empty sites are 2.83 Å apart. Those two atoms are 2.99 Å apart. Only an atom's twelve nearest neighbours are counted, and others may be as near as the last.", "relaxation_energy_eV": {"HSE06": 1.31, "DD-r²SCAN": 1.38, "HISS": 1.47, "r²SCAN": 1.05}, "phonon_energy_meV": {"HSE06": 30, "DD-r²SCAN": 31, "HISS": 32, "r²SCAN": 28}, "Huang_Rhys_factor": {"HSE06": 38.0, "DD-r²SCAN": 39.0, "HISS": 41.0, "r²SCAN": 31.0}}], "electron_capture": {"reaction": "S_O–S_O(+3) + e⁻ → S_O–S_O(+2)", "centre": "attractive", "energy_released_eV": {"HSE06": 4.6, "DD-r²SCAN": 5.05, "HISS": 4.99, "r²SCAN": 4.12}, "barrier_rests_on_an_extended_curve_in": "DD-r²SCAN", "Marcus's_barrier_eV": {"HSE06": "over 2.5", "DD-r²SCAN": "over 2.5", "HISS": "over 2.5", "r²SCAN": "over 2.5"}, "emitted_light_eV": {"HSE06": 3.29, "DD-r²SCAN": 3.67, "HISS": 3.53, "r²SCAN": 3.07}, "its_width_at_0_K_eV": {"HSE06": 0.57, "DD-r²SCAN": 0.58, "HISS": 0.6, "r²SCAN": 0.52}, "absorbed_light_that_frees_the_carrier_eV": {"HSE06": 5.51, "DD-r²SCAN": 6.04, "HISS": 6.11}, "doubts_on_the_cross_section": "In HSE06 the capture releases over three times its relaxation energy, where one vibration gives far too little, and other routes usually take over. An attractive centre often captures much faster through its hydrogen-like states.", "direct_multiphonon_cross_section_at_300_K_cm²": {"HSE06": "under 1e-24", "DD-r²SCAN": "under 1e-24", "HISS": "under 1e-24", "r²SCAN": "under 1e-24"}, "in_HSE06": {"coupling_eV_per_u½Å": 0.032, "coupling_taken_at": "S_O–S_O(+2)", "Sommerfeld_factor_at_300_K": 31.0}}, "hole_capture": {"reaction": "S_O–S_O(+2) + h⁺ → S_O–S_O(+3)", "centre": "repulsive", "energy_released_eV": {"HSE06": 1.12, "DD-r²SCAN": 1.53, "HISS": 1.58, "r²SCAN": 0.46}, "barrier_rests_on_an_extended_curve_in": "DD-r²SCAN and HISS", "barrier_on_the_curves_eV": {"HSE06": 0.02, "DD-r²SCAN": "0.0 to 0.1, by where the extension begins", "HISS": 0.05, "r²SCAN": 0.03}, "Marcus's_barrier_eV": {"HSE06": 0.0, "DD-r²SCAN": 0.02, "HISS": 0.02, "r²SCAN": 0.05}, "emitted_light_eV": {"HSE06": 0.21, "DD-r²SCAN": 0.54, "HISS": 0.47}, "absorbed_light_that_frees_the_carrier_eV": {"HSE06": 2.43, "DD-r²SCAN": 2.91, "HISS": 3.05, "r²SCAN": 1.51}, "doubts_on_the_cross_section": "A point charge overstates the repulsion of so heavy or weakly screened a carrier.", "direct_multiphonon_cross_section_at_300_K_cm²": {"HSE06": 3.5e-19, "HISS": 1.5e-19, "r²SCAN": 1.6e-19}, "its_range_among_the_hybrids_in_decades": 0.4, "in_HSE06": {"coupling_eV_per_u½Å": 0.042, "coupling_taken_at": "S_O–S_O(+3)", "Sommerfeld_factor_at_300_K": 6.9e-06, "coefficient_at_300_K_cm³_per_s": 2.3e-12, "cross_section_cm²": {"150 K": 9e-21, "450 K": 1.9e-18}, "its_activation_energy_near_300_K_eV": 0.12}}, "agreement_between_methods": {"the_level_lies": {"in the gap's lower half": "HSE06, DD-r²SCAN, HISS and r²SCAN"}, "the_lower_barrier_on_the_curves_is": {"the hole's": "HSE06, HISS and r²SCAN"}, "the_electron's_capture_is": {"inverted": "HSE06, DD-r²SCAN, HISS and r²SCAN"}, "the_hole's_capture_is": {"inverted": "HSE06, DD-r²SCAN and HISS", "not inverted": "r²SCAN"}, "range_of_λ_among_the_hybrids_as_percent_of_its_mean": 15}, "atoms_in_HSE06": {"orbital_that_takes_the_carrier": "By Löwdin's projections at x = 0.5 and one k-point, which can make like atoms differ, it has 46% on S2 (mostly p), 17% on O3 (mostly p), 7% on O2 (mostly p) and 5% on S1 (mostly p), and 3% on the half of the atoms that is furthest from the defect.", "bonds_and_near_distances_that_change_most_Å_from_+3_to_+2": ["S2–O3 2.41 → 2.80", "Hf2–S2 2.909 → 2.638", "Hf1–S1 3.164 → 3.000", "Hf7–S2 2.832 → 2.978", "Hf6–O2 2.220 → 2.097", "Hf6–S1 2.639 → 2.747", "O7–Hf8 2.223 → 2.132"], "columns": "atom | place at x = 0, in Å from the defect's middle | move to x = 1, in Å | moments at x = 0 and 1, in μB | Bader charges likewise", "nearest_atoms": ["S1 | -0.41 1.79 0.59 | 0.00 0.01 -0.14 | 0.03 0.00 | -0.08 -0.10", "S2 | 0.45 -0.99 -0.46 | 0.02 0.02 0.22 | 0.48 0.00 | -0.81 -1.18", "O1 | 0.08 3.39 0.36 | -0.01 0.02 0.00 | 0.01 0.00 | -1.27 -1.27", "Hf1 | -1.06 1.61 -2.51 | 0.02 0.00 0.03 | 0.00 0.00 | 2.76 2.75", "Hf2 | 1.05 -1.01 2.39 | -0.06 0.03 -0.04 | 0.02 0.00 | 2.75 2.72", "Hf3 | 1.55 -3.36 -0.33 | -0.02 0.04 -0.03 | 0.01 0.00 | 2.72 2.71", "Hf4 | 1.80 1.92 -0.35 | 0.02 -0.03 0.00 | 0.01 0.00 | 2.67 2.65", "Hf5 | -1.88 -0.70 0.23 | 0.02 -0.02 0.02 | 0.01 0.00 | 2.63 2.62", "O2 | -0.79 -0.17 1.95 | -0.11 -0.01 0.18 | 0.06 0.00 | -1.32 -1.35", "O3 | 0.72 -2.62 -2.22 | 0.10 -0.15 -0.14 | 0.26 0.00 | -1.23 -1.35", "O4 | 2.44 -2.22 1.32 | 0.04 0.02 0.00 | 0.00 0.00 | -1.41 -1.41", "O5 | -2.50 0.45 -1.44 | 0.00 -0.01 0.01 | 0.00 0.00 | -1.42 -1.42", "O6 | 0.73 2.53 -2.06 | 0.03 0.00 -0.03 | 0.00 0.00 | -1.37 -1.37", "Hf6 | -1.89 1.58 2.77 | 0.00 -0.02 -0.01 | 0.00 0.00 | 2.76 2.76", "O7 | 2.21 0.47 1.13 | 0.07 0.07 0.05 | 0.04 0.00 | -1.39 -1.39", "Hf7 | 1.88 -1.01 -2.90 | -0.04 -0.06 0.03 | 0.01 0.00 | 2.78 2.78", "Hf8 | 3.26 1.54 2.77 | 0.01 0.01 0.01 | 0.00 0.00 | 2.78 2.78"]}, "curves_in_HSE06": {"columns": "x | Q in u½Å | the cell's energy in eV above its own minimum, of S_O–S_O(+3) | of S_O–S_O(+2). Brackets mark a point that the curve leaves out, as one charge's electrons are changing their state there or before it, and a dash one that wasn't obtained.", "points": ["-1.64 | -5.19 | 2.574 | (6.803)", "-1.23 | -3.89 | 1.412 | 5.095", "-0.84 | -2.64 | 0.621 | 3.493", "-0.44 | -1.38 | 0.159 | 2.125", "0.00 | 0.00 | 0.000 | 1.026", "0.25 | 0.79 | 0.048 | 0.577", "0.50 | 1.58 | 0.182 | 0.257", "0.75 | 2.37 | 0.388 | 0.065", "1.00 | 3.16 | 0.634 | 0.000", "1.37 | 4.33 | 1.057 | 0.145", "2.11 | 6.68 | – | 1.419", "2.48 | 7.85 | – | 2.626"]}, "host_crystal": {"primitive_cell_Å": ["5.1136 0.0000 -0.0068", "0.0000 5.1816 0.0000", "-0.8647 0.0000 5.2237"], "supercell_matrix": [[-1, 2, -1], [1, 2, 1], [2, -1, -1]], "nearest_image_Å": 12.4, "means_over_directions_in_r²SCAN": {"optical_permittivity": 4.55, "static_permittivity": 17.6, "mean_longitudinal_optical_phonon_meV": 83}, "masses_of_one_band_and_valley_in_HSE06": {"electron": {"density_of_states": 1.6, "harmonic_mean": 1.3}, "hole": {"density_of_states": 3.1, "harmonic_mean": 2.7}}}, "notes_on_the_results": {"notes_with_values_in_HSE06_unless_they_name_another_method": ["In S_O–S_O(+3), S has left its site.", "S_O–S_O(+3) is never the lowest charge (a negative U), by at least 0.71 eV: +4 and +2 are equal at 1.53 eV from the valence band's edge.", "This S_O–S_O(+2) lies 0.30 eV above the lowest that was found at that charge, and so is metastable. The level between the two charges' lowest states is at 0.83 eV from the valence band's edge.", "In S_O–S_O(+2), S has left its site.", "In HSE06 the carrier moves to other atoms on the way to the valence band, and the curves follow it. Its first orbital might give a lower barrier.", "In DD-r²SCAN and HISS the carrier changes its orbital on the defect between the minima. The curves keep to one orbital, so barriers beyond that change are less sure."]}, "run_times": ["HSE06 relaxation and search for lower electronic states in our DFT code, 4 runs (144 atoms): 29 to 60 s each on one H100.", "HSE06 in our DFT code: both charges' relaxations, the points of both curves, and the searches for lower electronic states (144 atoms): 231 s on one H100.", "HSE06 relaxation of the perfect supercell, and band edges in the primitive cell, in our DFT code (144 atoms): 19 s on one H200.", "HSE06 electron–phonon couplings with the band edges in our DFT code (144 atoms): 188 s on one H100.", "DD-r²SCAN in our DFT code: both charges' relaxations, the points of both curves, and the searches for lower electronic states (144 atoms): 306 s on one H100.", "DD-r²SCAN relaxation of the perfect supercell, and band edges in the primitive cell, in our DFT code (144 atoms): 17 s on one H200.", "HISS in our DFT code: both charges' relaxations, the points of both curves, and the searches for lower electronic states (144 atoms): 414 s on one H100.", "HISS relaxation of the perfect supercell, and band edges in the primitive cell, in our DFT code (144 atoms): 49 s on one H200.", "r²SCAN in our DFT code: both charges' relaxations, the points of both curves, and the searches for lower electronic states (144 atoms): 1,106 s on 32 vCPUs (Intel Xeon 6975P-C).", "r²SCAN relaxation of the perfect supercell, and band edges in the primitive cell, in our DFT code (144 atoms): 20 s on 32 vCPUs (AMD EPYC)."]}